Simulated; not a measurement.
{"formula": "Ge3TeSe2", "space_group": "P2_1/m", "property": "relaxed structure and formation energy", "method": {"name": "r²SCAN+rVV10", "program": "dft", "known_error": "On crystals of molecules or chains in our tests, it missed measured formation enthalpies by 0.07 eV per atom and volumes by 3% on average. Its competing phases and elements may have used any of our builds. Put on one zero, their energies agreed within 0.13 meV per atom in nine of ten, but about one magnetic run in fifty ended in another state."}, "notes": ["A learned potential took the relaxation's first steps, and DFT finished it. No distortion of lower symmetry was looked for, except any that an order of spins or orbitals brings, so the crystal may be unstable against one.", "The values with spin–orbit coupling rest on a further run, with no atom moved. All the others leave it out.", "The hull is built from a list of measured and predicted phases of these elements, in the same method. Most of those were relaxed by a learned potential and then loosely by DFT, which in a few left the potential's cell as it was.", "A label such as Ge1 counts that element's sites, in the structure's order.", "The formation energy is relative to diamond Ge, trigonal Te and trigonal Se."], "caution": "Some of these results are doubtful; see the notes after them.", "values": {"formation_energy_eV_per_atom": -0.108, "energy_above_hull_meV_per_atom": 76, "cohesive_energy_eV_per_atom": 3.46, "band_gap_eV": 0.26, "gap_is_direct": false, "least_direct_gap_eV": 0.73, "density_g_per_cm3": 5.62, "volume_Å3_per_atom": 24.79, "magnetic_order": "none", "formation_energy_with_spin_orbit_eV_per_atom": -0.104, "band_gap_with_spin_orbit_eV": 0.22, "least_direct_gap_with_spin_orbit_eV": 0.7, "dimensions_of_bonding": 1, "is_polar": false, "nearest_neighbours_Å": {"Ge–Se": 2.57, "Ge–Te": 2.74}, "neighbours": {"Ge1": "3 Se (1 at 2.57 and 2 at 2.61 Å) and 1 Te at 3.45 Å [GeSe₃ trigonal pyramid; 2 more Se at 3.31 Å]", "Ge2": "3 Te (2 at 2.74 and 1 at 2.86 Å), 2 Ge at 3.24 Å and 1 Se at 3.26 Å [GeTe₃Se, all to one side, with angles of 78, 88, 92 and 161°; 2 more Se at 3.65 Å]", "Ge3": "3 Se (1 at 2.57 and 2 at 2.60 Å) and 2 Te at 3.39 Å [GeSe₃ trigonal pyramid; 1 more Se at 3.38 Å]", "Te": "6 Ge (3 at 2.74 to 2.86 and 3 at 3.39 to 3.45 Å)", "Se1": "3 Ge (1 at 2.57 and 2 at 2.60 Å)", "Se2": "4 Ge (1 at 2.57, 2 at 2.61 and 1 at 3.26 Å)"}, "lowest_mixture_of_other_formulas": [{"formula": "GeSe", "space_group": "R-3m", "share_of_atoms": 0.667, "formation_energy_eV_per_atom": -0.242, "structure_is_from": "Alexandria"}, {"formula": "GeTe", "space_group": "R-3m", "share_of_atoms": 0.333, "formation_energy_eV_per_atom": -0.069, "structure_is_from": "Alexandria"}], "energy_above_that_mixture_meV_per_atom": 76}, "structure": {"cell": {"a": 6.045, "b": 3.93, "c": 12.611, "beta": 96.72}, "sites": [["Ge", "2e", 0.1502, 0.25, 0.156], ["Ge", "2e", 0.2141, 0.25, 0.5104], ["Ge", "2e", 0.3569, 0.25, 0.838], ["Te", "2e", 0.5564, 0.25, 0.3721], ["Se", "2e", 0.7632, 0.25, 0.0467], ["Se", "2e", 0.9708, 0.25, 0.7276]], "relaxed_in": "r²SCAN+rVV10", "before_relaxation": {"source": "a calculated one from the Alexandria database", "space_group": "P2_1/m", "cell": {"a": 7.019, "b": 4.004, "c": 11.312, "beta": 101.08}, "sites": [["Ge", "2e", 0.0983, 0.25, 0.1649], ["Ge", "2e", 0.2541, 0.25, 0.5207], ["Ge", "2e", 0.3391, 0.25, 0.8554], ["Te", "2e", 0.5264, 0.25, 0.3445], ["Se", "2e", 0.7568, 0.25, 0.0111], ["Se", "2e", 0.9985, 0.25, 0.7022]]}}, "notes_on_the_results": {"notes": ["With a gap as narrow as this crystal's, r²SCAN+rVV10 can put the wrong valley lowest, as it does in Ge.", "The crystal's relaxation moved far from the starting structure.", "Through its 1 Te and 3 Se, Ge1 shares edges with 2 Ge, and corners with 9 Ge (Ge–Te/Se–Ge 63 to 134°). Through its 3 Te and 1 Se, Ge2 shares a face with 1 Ge, edges with 2 Ge, and corners with 11 Ge (Ge–Te/Se–Ge 89 to 136°). Through its 2 Te and 3 Se, Ge3 shares a face with 1 Ge, edges with 4 Ge, and corners with 6 Ge (Ge–Te–Ge 63 to 136°).", "The strongest bonds, judged by their lengths, form chains, and the shortest contact between those is Ge–Ge at 3.24 Å.", "Another structure of this formula, one from OQMD in space group P3m1, lies 21 meV per atom below the crystal. That structure has a formation energy of −0.129 eV per atom and 24.3 Å³ per atom, and is listed with 6 atoms in its primitive cell. On its own mesh of k-points, that structure's gap is 0.7 eV in r²SCAN+rVV10 (a full calculation, which looks between those k-points, may find it up to 1 eV narrower, or closed).", "The GeSe in the mixture lies 29 meV per atom below a measured form, which is in space group Pnma (COD 1528768).", "No moments survive from a start with parallel spins.", "The band gap is indirect, from the zone-boundary point k = (0, 0, 0.5) to a point near k = (0.35, 0, 0.37). The least direct gap lies at a point near k = (0.34, 0, 0.39). Here k is in the reciprocal axes of the conventional cell.", "In r²SCAN+rVV10, a gap as narrow as this crystal's is often half the real one, or less."]}, "run_times": {"relaxation_and_ground_state": ["The learned potential PET-MAD, first guess at the structure, which DFT may not use (12 atoms): 12 s on 4 vCPUs (AMD EPYC).", "r²SCAN+rVV10 single point, 4 runs (12 atoms): from 10 s (40 k-points) to 17 s (30 k-points, spin-polarised) on 4 vCPUs (AMD EPYC), summing to 53 s.", "r²SCAN+rVV10 relaxation, 3 runs (12 atoms): from 11 s (140 k-points, 2 steps) to 22 s (70 k-points, 10 steps) on 16 vCPUs (AMD EPYC), summing to 53 s.", "r²SCAN+rVV10 single point with band energies, 2 runs (12 atoms, 80 k-points): 9 s (bands at 21 k-points) and 17 s (bands at 148 k-points) on 16 vCPUs (AMD EPYC).", "r²SCAN+rVV10 single point with band energies (12 atoms, 80 k-points, bands at 10 k-points): 12 s on 4 vCPUs (AMD EPYC).", "r²SCAN+rVV10+SOC single point with band energies (12 atoms, 40 k-points, bands at 15 k-points): 20 s on 16 vCPUs (AMD EPYC).", "Together these used 32 vCPU-minutes."]}}